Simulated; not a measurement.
{"formula": "Eu2AmTaO6", "space_group": "P2_1/c", "property": "relaxed structure and formation energy", "method": {"name": "r²SCAN", "program": "dft", "known_error": "On compounds of Pa to Cm in our tests, with or without rVV10, it missed over 50 measured formation enthalpies by 0.07 to 0.08 eV per atom and 147 volumes by 2.2% on average."}, "notes": ["DFT took every step of the relaxation. No distortion of lower symmetry was looked for, except any that an order of spins or orbitals brings, so the crystal may be unstable against one.", "The values with spin–orbit coupling rest on a further run, with no atom moved and the spins started along c. All the others leave it out. With Pa to Cm we haven't tested the coupling's effect on the formation energy against measurement, and it can differ much between functionals and between programs.", "The hull is built from a list of measured and predicted phases of these elements, in the same method. Most of those were relaxed by a learned potential and then loosely by DFT, which in a few left the potential's cell as it was.", "In our tests the cohesive energies of 22 transition metals missed by 0.4 eV per atom on average, and a compound carries its elements' errors in proportion.", "In our tests the cohesive energies of Th to Cm missed by up to 1 eV per atom.", "The density takes Am's mass number as 243.", "A label such as O1 counts that element's sites, in the structure's order.", "Nearly all the compounds of Am from which the hull is built are copies of like elements' compounds, so a missing competing phase is likelier than usual.", "r²SCAN can make the volume of a compound of divalent Eu 5% too small.", "A partly filled 5f shell has several states in r²SCAN, and a calculation can end in one that is up to 0.1 eV per atom above the lowest, with another gap and another ranking of the magnetic orders. In our tests against measurement, r²SCAN bound trivalent americium too weakly, by about 0.8 eV for each Am atom, and tetravalent by 0.4. So it can make americium divalent where it really isn't.", "The moments on americium are the spins alone, without the orbital moment. In trivalent americium, the usual kind, the orbital moment cancels the spin, so americium may really have no moment.", "Americium has no stable isotope, so this crystal is radioactive.", "With spin–orbit coupling a gap in r²SCAN is usually too narrow, so it needn't be nearer the real one than the gap without.", "r²SCAN can choose the wrong magnetic order, or give one to a crystal that really has none."], "values": {"formation_energy_eV_per_atom": -3.262, "energy_above_hull_meV_per_atom": 7, "cohesive_energy_eV_per_atom": 6.43, "band_gap_eV": 0.12, "gap_is_direct": false, "least_direct_gap_eV": 0.16, "density_g_per_cm3": 9.46, "volume_Å3_per_atom": 14.46, "magnetic_order": "ferromagnetic", "kind_of_order_is_decided_in_this_method": true, "net_moment_μB_per_formula_unit": 20.0, "formation_energy_with_spin_orbit_eV_per_atom": -3.274, "band_gap_with_spin_orbit_eV": 0.0, "dimensions_of_bonding": 3, "is_polar": false, "nearest_neighbours_Å": {"Ta–O": 2.0, "Am–O": 2.35, "Eu–O": 2.42}, "neighbours": {"Eu": "8 O at 2.42 to 3.04 Å [1 more O at 3.51 Å]", "Am": "6 O (2 at 2.35, 2 at 2.39 and 2 at 2.40 Å) [AmO₆ octahedron, angles 86 to 94°]", "Ta": "6 O (2 at 2.00 and 4 at 2.01 Å) [TaO₆ octahedron]", "O1": "1 Ta at 2.01 Å, 1 Am at 2.40 Å and 2 Eu at 2.42 and 2.53 Å", "O2": "1 Ta at 2.00 Å, 1 Am at 2.35 Å and 3 Eu (1 at 2.44, 1 at 2.73 and 1 at 3.01 Å)", "O3": "1 Ta at 2.01 Å, 1 Am at 2.39 Å and 3 Eu (1 at 2.45, 1 at 2.69 and 1 at 3.04 Å)"}, "shortest_distances_of_other_pairs_Å": {"Eu–Am": 3.38, "Eu–Ta": 3.4}, "lowest_mixture_of_other_formulas": [{"formula": "Eu3TaO6", "space_group": "R-3", "share_of_atoms": 0.667, "formation_energy_eV_per_atom": -3.33, "structure_is_by_analogy": true}, {"formula": "Am3TaO6", "space_group": "P2_1/c", "share_of_atoms": 0.333, "formation_energy_eV_per_atom": -3.147, "structure_is_by_analogy": true}], "energy_above_that_mixture_meV_per_atom": 7}, "structure": {"cell": {"a": 5.796, "b": 5.989, "c": 10.115, "beta": 124.53}, "sites": [["Eu", "4e", 0.2656, 0.0542, 0.748], ["Am", "2a", 0, 0, 0], ["Ta", "2d", 0.5, 0, 0.5], ["O", "4e", 0.1615, 0.0446, 0.2754], ["O", "4e", 0.2796, 0.6828, 0.0567], ["O", "4e", 0.3936, 0.2238, 0.0666]], "relaxed_in": "r²SCAN", "before_relaxation": {"source": "a guess, made by putting other elements into another crystal's structure, with its cell estimated from like compounds, by learned potentials and a fit to DFT's volumes", "space_group": "P2_1/c", "cell": {"a": 5.818, "b": 5.997, "c": 10.148, "beta": 124.83}, "sites": [["Eu", "4e", 0.264, 0.0511, 0.7489], ["Am", "2a", 0, 0, 0], ["Ta", "2d", 0.5, 0, 0.5], ["O", "4e", 0.1637, 0.0404, 0.272], ["O", "4e", 0.2773, 0.6849, 0.054], ["O", "4e", 0.3835, 0.2239, 0.0618]]}}, "notes_on_the_results": {"notes": ["Through its 8 O, Eu shares faces with 1 Am and 1 Ta, edges with 4 Eu, 2 Am and 2 Ta, and corners with 6 Eu, 1 Am and 1 Ta. Through its 6 O, Am shares faces with 2 Eu, edges with 4 Eu, and corners with 2 Eu and 6 Ta. Through its 6 O, Ta shares faces with 2 Eu, edges with 4 Eu, and corners with 2 Eu and 6 Am.", "The formation energy is relative to distorted bcc Eu (antiferromagnetic in r²SCAN), distorted double hcp Am (antiferromagnetic in r²SCAN, unlike the real metal), bcc Ta and O₂ molecules.", "Another structure of this formula, one built by analogy with a form of Ca₂NdTaO₆, in space group Pc, lies 4 meV per atom below the crystal, which counts as a tie, and has nearly the same volume.", "The relaxed crystal is itself among the listed phases, one built by analogy with a form of Sr₂NdTaO₆.", "The band gap is indirect, from Γ to the zone-boundary point k = (0, 0.5, 0.5). Both edges of the gap belong to the majority spin. The least direct gap within one spin lies at a point near k = (0, 0.23, 0). r²SCAN puts europium's filled 4f states too high, so the real gap may be much wider than r²SCAN's. r²SCAN puts the filled 5f levels of americium too high and the empty ones too low, so the real gap may be much wider than r²SCAN's, as it was by 1.5 to 2 eV in our tests of three dioxides. Here k is in the reciprocal axes of the conventional cell.", "With spin–orbit coupling any gap is at most 0.04 eV."]}, "run_times": {"relaxation_and_ground_state": ["r²SCAN single point (20 atoms, 36 k-points, spin-polarised): 2.8 min on 4 vCPUs (Intel Xeon).", "r²SCAN single point, 17 runs (spin-polarised): from 13 s (20 atoms, 48 k-points, light settings) to 8.6 min (20 atoms, 192 k-points) on 16 vCPUs, summing to 42 min.", "r²SCAN relaxation, 2 runs (spin-polarised): 4.8 min (20 atoms, 140 k-points, 9 steps) and 12 min (40 atoms, 80 k-points, 5 steps) on 16 vCPUs.", "r²SCAN single point with band energies, 3 runs (20 atoms, spin-polarised): from 95 s (48 k-points, bands at 19 k-points) to 9.7 min (160 k-points, bands at 150 k-points) on 16 vCPUs, summing to 14 min.", "r²SCAN+SOC single point with band energies (20 atoms, 48 k-points, bands at 19 k-points): 5.6 min on 16 vCPUs (Intel Xeon).", "Together these used 21 vCPU-hours."]}}